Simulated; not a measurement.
{"formula": "Zr2CuSi4", "space_group": "Cmcm", "property": "Seebeck coefficient against doping and temperature", "of": {"carriers": "holes"}, "method": {"name": "Boltzmann equation at a constant relaxation time, on HSE06's bands with spin–orbit coupling, as our own script fitted them to its levels and r²SCAN's", "program": "The DFT code and BoltzTraP2 26.3.1", "known_error": "In our tests on five undoped semimetals at 300 K, it had the wrong sign in two, and missed the measured coefficients by 8 to 79 μV/K, while it gave another, Fe₂VAl, a false gap of about 1 eV. In later tests with the DFT code on ScAs and WSi₂, whose bands overlap by over 1 eV, it had the right signs, and missed their small coefficients by up to 7 μV/K. Our only test on a doped crystal whose bands overlap by over 0.1 eV in r²SCAN was Cu₃SbSe₄, which is really a semiconductor, and there it missed measured coefficients by up to 370 μV/K."}, "notes": ["Each mass is that of one parabolic band with as many holes and the same conductivity or Seebeck coefficient. Those are of the holes alone, and count the undoped crystal's own among them. The Seebeck mass is null where no such band was found.", "The values without an axis are for grains of all orientations side by side.", "While one sign of carrier conducts, the coefficient depends on how the relaxation time changes with energy, and not on its length. The second set of values has scattering in proportion to the density of states, which in doped crystals missed measurements by more, nearly always falling short, and sometimes had the wrong sign. Among undoped semimetals it had the measured sign in CoSi, NbP, NbAs, TaAs and ScAs, but on r²SCAN's bands not in Fe₂VAl.", "Doping only moves the Fermi level in the static crystal's bands, which is crude at 10²¹ per cm³. Phonon drag and polarons are left out, and whether the crystal can be so doped or so heated isn't calculated."], "caution": "Some of these results are doubtful; see the notes after them.", "structure": {"cell": {"a": 3.692, "b": 32.987, "c": 3.678}, "sites": [["Zr", "4c", 0, 0.047, 0.25], ["Zr", "4c", 0, 0.3232, 0.25], ["Cu", "4c", 0, 0.75, 0.25], ["Si", "4c", 0, 0.2043, 0.25], ["Si", "4c", 0, 0.4765, 0.25], ["Si", "4c", 0, 0.6125, 0.25], ["Si", "4c", 0, 0.8872, 0.25]], "relaxed_in": "r²SCAN", "starting_structure": "a calculated one from the Materials Project"}, "values": {"seebeck_coefficient_microvolt_per_K": null}, "ground_state": {"method": "r²SCAN", "program": "dft", "energy_above_hull_meV_per_atom": 6, "magnetic_order": "none"}, "notes_on_the_results": {"notes": ["The interpolation misses further points by about 14 meV, which is more than our check allows. So the figures are only a guide, and aren't counted as this crystal's values.", "The bands are r²SCAN's, corrected by a fit to HSE06's own levels at 51 k-points. Near the edges the fit misses a point that is left out of it by about 11 meV, on average.", "The bands have an overlap of 3.36 eV, against an overlap of 2.66 eV in r²SCAN with spin–orbit coupling. A narrow gap or an overlap can change much with the method, and these results with it.", "Within 0.3 eV of their top, the valence bands have maxima at a point near k = (0.06, 1, 0) (2 valleys) and at a point near k = (0.09, 0.01, 0.04) (4 valleys, 0.22 eV lower). Here k is in the reciprocal axes of the conventional cell. Valleys with a barrier of under 15 meV between them count as one.", "BoltzTraP2 interpolated the bands from 761 k-points that symmetry leaves distinct, and misses further points in and around the overlap by about 14 meV.", "If the real crystal has a gap, even HSE06 may leave it too narrow or closed, since the structure was relaxed without one, which can move the bonds that set it.", "The undoped crystal's own electrons and holes change the coefficient by 10 μV/K or more up to 10²¹ per cm³ at 300 K, up to 10²¹ at 600 K and up to 10²¹ at 900 K, and the second set's often at heavier doping and lower temperature too. Those values, of which some even have their sign reversed, hang on the overlap, and on giving electrons and holes the same relaxation time.", "The undoped values hang on the overlap, and the coefficient above all on the assumption that electrons and holes have the same relaxation time. At 300, 600 and 900 K the two sets disagree even in its sign, so the bands alone don't settle it.", "The highest power factor is sought among the dopings of 10¹⁷ to 10²¹ per cm³ that give the coefficient the carriers' own sign, and leave the Fermi level within 0.5 eV of the overlap. At 300, 600 and 900 K it is still rising at one of those limits. At 300, 600 and 900 K its coefficient is under 100 μV/K in size, so the carriers' own conduction of heat would leave a poor thermoelectric."]}, "run_times": {"this_property": ["r²SCAN+SOC single point with band energies, 13 runs (14 atoms, 252 k-points): from 30 s (bands at 9 k-points) to 62 s (bands at 105 k-points) on 16 vCPUs (AMD EPYC), summing to 11 min.", "Gaussian-process model of a hybrid's correction to the bands, 4 runs: 1 s each on 4 vCPUs (Intel Xeon), summing to 4 s.", "HSE06+SOC single point with band energies, 3 runs (14 atoms, 25 k-points, light settings): from 11 min (bands at 12 k-points) to 17 min (bands at 18 k-points) on 16 vCPUs (AMD EPYC), summing to 41 min.", "BoltzTraP2, band interpolation and Boltzmann transport (14 atoms, 30 bands, 761 irreducible k-points): 27 s on 4 vCPUs (Intel Xeon).", "BoltzTraP2, band interpolation and search for valleys (14 atoms, 30 bands, 761 irreducible k-points): 16 s on 4 vCPUs (Intel Xeon).", "Together these used 14 vCPU-hours."]}}